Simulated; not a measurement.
{"formula": "K3Y3TeS8", "space_group": "R-3m", "property": "relaxed structure and formation energy", "method": {"name": "r²SCAN+rVV10", "program": "dft"}, "notes": ["A learned potential took the relaxation's first steps, and DFT finished it. No distortion of lower symmetry was looked for, except any that an order of spins or orbitals brings, so the crystal may be unstable against one.", "The values with spin–orbit coupling rest on a further run, with no atom moved. All the others leave it out.", "The hull is built from a list of measured and predicted phases of these elements, in the same method. Most of those were relaxed by a learned potential and then loosely by DFT, which in a few left the potential's cell as it was.", "In our tests the cohesive energies of 22 transition metals missed by 0.4 eV per atom on average, and a compound carries its elements' errors in proportion.", "A label such as S1 counts that element's sites, in the structure's order.", "Our list of phases has no other structure of this formula, so none was compared.", "The gap in r²SCAN+rVV10 is typically 20 to 30% too narrow, by our tests."], "structure": {"cell": {"a": 7.959, "c": 22.087}, "sites": [["K", "9d", 0.5, 0, 0.5], ["Y", "9e", 0.5, 0, 0], ["Te", "3a", 0, 0, 0], ["S", "6c", 0, 0, 0.2658], ["S", "18h", 0.1627, 0.8373, 0.0666]], "relaxed_in": "r²SCAN+rVV10", "before_relaxation": {"source": "a calculated one from the Alexandria database", "space_group": "R-3m", "cell": {"a": 8.027, "c": 22.46}, "sites": [["K", "9d", 0.5, 0, 0.5], ["Y", "9e", 0.5, 0, 0], ["Te", "3a", 0, 0, 0], ["S", "6c", 0, 0, 0.2666], ["S", "18h", 0.1625, 0.8375, 0.0655]]}}, "values": {"formation_energy_eV_per_atom": -1.753, "energy_above_hull_meV_per_atom": 12, "cohesive_energy_eV_per_atom": 4.61, "band_gap_eV": 2.09, "gap_is_direct": false, "least_direct_gap_eV": 2.23, "density_g_per_cm3": 3.16, "volume_Å3_per_atom": 26.93, "magnetic_order": "none", "formation_energy_with_spin_orbit_eV_per_atom": -1.75, "band_gap_with_spin_orbit_eV": 2.02, "least_direct_gap_with_spin_orbit_eV": 2.16, "dimensions_of_bonding": 3, "is_polar": false, "nearest_neighbours_Å": {"Te–S": 2.68, "Y–S": 2.74, "K–S": 3.17}, "neighbours": {"K": "6 S at 3.17 Å [KS₆ octahedron, angles 76 to 104°]", "Y": "6 S (2 at 2.74 and 4 at 2.75 Å) [YS₆ octahedron, angles 84 to 96°]", "Te": "6 S at 2.68 Å [TeS₆ octahedron]", "S1": "3 Y at 2.74 Å and 3 K at 3.17 Å", "S2": "1 Te at 2.68 Å, 2 Y at 2.75 Å and 2 K at 3.17 Å"}, "shortest_distances_of_other_pairs_Å": {"K–K": 3.98, "Y–Y": 3.98}, "lowest_mixture_of_other_formulas": [{"formula": "KYS2", "space_group": "R-3m", "share_of_atoms": 0.8, "formation_energy_eV_per_atom": -2.206, "structure_is_from": "the Materials Project"}, {"formula": "S", "share_of_atoms": 0.133}, {"formula": "Te", "share_of_atoms": 0.067}], "energy_above_that_mixture_meV_per_atom": 12}, "notes_on_the_results": {"notes": ["Through its 6 S, Y shares edges with 4 Y and 2 Te. Through its 6 S, Te shares edges with 6 Y. That count leaves out K.", "The formation energy is relative to bcc K, hcp Y (ferromagnetic in r²SCAN+rVV10, unlike the real metal; the moments lower that metal by about 40 meV per Y atom), trigonal Te and orthorhombic S₈.", "No moments survive from a start with parallel spins.", "The band gap is indirect, from a point near k = (0.25, 0.37, 0.99) to the zone-boundary point k = (0.5, 0, 0.5). The least direct gap lies at the zone-boundary point k = (0.5, 0, 0.5). Here k is in the reciprocal axes of the conventional cell."], "on_the_method": {"known_error": "On compounds with a large volume per atom in our tests, it missed measured formation enthalpies by 0.06 eV per atom and volumes by 1.7% on average. Its competing phases and elements may have used any of our builds. Put on one zero, their energies agreed within 0.13 meV per atom in nine of ten, but about one magnetic run in fifty ended in another state."}}, "run_times": {"relaxation_and_ground_state": ["The learned potential PET-MAD, first guess at the structure, which DFT may not use (15 atoms): 11 s on 4 vCPUs (AMD EPYC).", "r²SCAN+rVV10 single point, 3 runs (15 atoms): from 6 s (16 k-points) to 17 s (100 k-points) on 4 vCPUs (Intel Xeon), summing to 35 s.", "r²SCAN+rVV10 relaxation (15 atoms, 25 k-points, 5 steps): 15 s on 4 vCPUs (Intel Xeon).", "r²SCAN+rVV10 single point with band energies, 2 runs (15 atoms, 25 k-points): 6 s (bands at 34 k-points) and 7 s (bands at 39 k-points) on 16 vCPUs (AMD EPYC).", "r²SCAN+rVV10 single point with band energies, 2 runs (15 atoms, 25 k-points, bands at 21 k-points): 14 s each on 4 vCPUs (Intel Xeon).", "r²SCAN+rVV10+SOC single point with band energies (15 atoms, 16 k-points, bands at 9 k-points): 11 s on 16 vCPUs (Intel Xeon).", "Together these used 12 vCPU-minutes."]}}